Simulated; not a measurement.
{"material": "amorphous SiO₂/largely crystalline HfO₂ with an oxide layer of 75% Po and 25% Ga", "family": "dipole layers between amorphous silica and largely crystalline hafnia", "design": {"dopant": "Po", "codopant": "Ga", "share": 25}, "added_cations_1e14_per_cm2": {"Ga": 1.81, "Po": 5.44}, "method": "Learned potentials made this structure. NEP89 quenched the two films, and PET-MAD relaxed them, and then, with every mass set to 25 u, melted the middle of the stack at 5000 K, held it at 3200 K for 4.5 ps, cooled it to 1400 K in 9 ps and then to 100 K, and relaxed it. r²SCAN at 500 eV (PAW, Γ point, dipole correction) then relaxed it for up to 12 steps, towards 0.12 eV/Å. Atoms tagged 0 stayed where the potentials put them, and those tagged 2 moved as one body. The undoped stacks' and crystalline oxides' values were calculated beforehand in the DFT code, with the same PAW files. A threshold shift is the vacuum step of a blank, which is the same stack with a layer of HfO₂, less this stack's.", "check_against_measurements": "This method missed its check: for six elements, differences between mean shifts were 0.32 V off, where 0.25 was allowed and predicting no change gives 0.44. That supports a large change's direction, and not its size. The other quantities are unchecked. No measured shift was compared for Ga. No measured shift was compared for Po.", "limits": "There is no silicon channel, gate metal or fixed charge, and the layer was put at the interface by hand. The potentials have no explicit long-range electrostatics. PET-MAD's energies favour large dipoles more than r²SCAN's do, so it probably exaggerates differences between layers. The slab's free faces can set its gap. The melt's height is fixed by an assumed volume for each oxide, which the added thickness mostly repeats.", "note": "This is one small glass. Its step scatters from glass to glass by 0.6 to 1.2 V, depending on the layer, so only the mean of many is a prediction. A state's shares are as the DFT code divides it among the atoms, and another division would give other shares.", "zero_of_the_shifts": "The blank only adds HfO₂ to HfO₂, which should shift nothing, yet its vacuum step lies 0.26 ± 0.05 V from that of the stack with no layer, for an unknown cause. So the zero of these shifts is unsure by about that much, and those from the blank were mostly more negative than the measured ones.", "threshold_shift_of_all_cells_V": {"mean": -0.705, "standard_error": 0.066, "cells": 123, "mean_from_the_stack_with_no_layer": -0.446}, "r2SCAN": {"vacuum_step_hafnia_less_silica_eV": -0.532, "slab_gap_eV": 2.791, "highest_filled_state_shares": {"O": 0.96, "Si": 0.0, "Hf": 0.04, "Po": 0.0, "Ga": 0.0}, "lowest_empty_state_shares": {"O": 0.47, "Si": 0.01, "Hf": 0.06, "Po": 0.46, "Ga": 0.0}, "threshold_shift_V": 0.078, "largest_force_left_eV_per_angstrom": 0.597, "dopants": {"Ga": {"effective_coordination_number": 3.89, "oxygen_bond_angstrom": 1.866, "share_of_its_oxygens_on_Si": 0.71, "share_of_its_oxygens_on_Hf": 0.29}, "Po": {"effective_coordination_number": 3.64, "oxygen_bond_angstrom": 2.078, "share_of_its_oxygens_on_Si": 0.33, "share_of_its_oxygens_on_Hf": 0.62}}, "Si_O_Si_bridges": 37, "oxygens_on_one_Si": 22, "O_O_bonds": 0}, "structure_from_the_learned_potentials": {"cell_angstrom": [10.5, 10.5, 30.0], "elements": "O O Si Si Si O O O Si O O Si O O Si O Si O Si Si O O O O O Si O Si O O O O Si O Si Si O O Si O O O O Si O O O O O O Si O O Si O O O O O O Si O Si O Si Si O O O Si Si O O O O O O O Hf O O Hf O Hf O Hf Hf O Hf O Hf Hf O O Hf O O O Hf O O O O O O Hf O O Hf O O Hf O O Hf O Hf O Hf O Hf Hf Hf O Hf O Hf O O O Hf O O O O O O O O O Hf O O Hf Po Po O Ga Po Po O Po Po O O O O O O O O O Ga O O O O", "tags": "11100011100110011011101000011110000000100010011110101111001111101011100022111121112122111221121122212221122111211111211112212211121212112211111211111111111111111111111", "positions_angstrom": [[4.503, 9.092, 10.371], [9.692, 0.692, 10.888], [1.766, 6.376, 11.528], [5.177, 0.056, 7.087], [10.236, 8.836, 7.473], [8.065, 0.122, 8.786], [7.676, 3.839, 15.106], [1.964, 9.909, 10.414], [4.823, 0.476, 12.954], [1.141, 4.42, 7.867], [4.697, 5.555, 5.906], [10.436, 6.489, 13.905], [5.499, 9.904, 14.03], [2.021, 5.082, 5.502], [1.091, 3.98, 6.3], [8.554, 0.358, 14.9], [1.177, 9.506, 17.575], [6.965, 6.523, 7.05], [9.112, 10.06, 9.912], [6.406, 6.021, 12.728], [1.321, 6.24, 9.924], [5.476, 10.496, 8.65], [8.425, 8.992, 10.917], [4.266, 1.364, 6.688], [8.49, 2.088, 7.057], [3.159, 6.142, 6.032], [2.283, 10.496, 5.717], [5.036, 0.119, 10.173], [3.151, 4.509, 9.404], [1.36, 2.034, 10.54], [6.796, 7.326, 11.836], [9.384, 10.019, 6.677], [2.674, 8.983, 6.23], [4.204, 9.258, 6.808], [2.622, 1.268, 6.7], [8.585, 3.684, 6.714], [8.774, 4.814, 7.894], [2.877, 6.382, 7.62], [2.284, 0.933, 9.853], [6.706, 0.15, 6.481], [2.934, 7.616, 5.348], [1.292, 8.655, 7.062], [7.921, 3.948, 18.116], [8.154, 0.487, 7.208], [1.854, 2.555, 6.122], [0.81, 7.044, 12.647], [2.334, 4.978, 12.085], [6.819, 6.22, 14.282], [9.236, 6.398, 11.396], [9.471, 7.399, 7.28], [6.536, 4.921, 15.241], [7.084, 4.106, 6.123], [5.449, 0.427, 18.127], [10.468, 2.045, 11.391], [5.795, 0.432, 11.594], [2.897, 7.55, 11.469], [10.009, 3.853, 5.867], [5.543, 4.683, 8.27], [4.474, 7.098, 15.866], [4.756, 3.547, 11.21], [8.13, 7.402, 10.869], [7.142, 4.72, 12.114], [3.133, 9.09, 11.195], [2.164, 1.002, 8.26], [7.637, 5.518, 17.934], [2.068, 5.464, 8.683], [9.585, 3.315, 10.998], [3.83, 1.201, 10.213], [3.415, 10.102, 12.504], [8.352, 6.4, 7.913], [6.032, 5.204, 6.797], [10.206, 9.215, 9.054], [9.424, 3.271, 23.007], [1.918, 10.131, 22.388], [8.279, 1.367, 17.847], [5.881, 3.162, 19.806], [10.033, 4.881, 13.51], [4.487, 6.526, 18.89], [3.361, 8.532, 22.837], [6.414, 5.53, 16.777], [7.879, 4.038, 21.119], [4.312, 2.358, 15.664], [10.003, 8.615, 24.652], [5.997, 3.663, 21.785], [1.949, 1.536, 24.313], [3.13, 1.495, 22.65], [5.722, 7.14, 20.518], [5.064, 5.587, 21.776], [8.15, 2.069, 15.944], [4.178, 3.313, 22.803], [8.736, 1.352, 22.802], [0.553, 0.044, 20.806], [10.148, 2.741, 15.698], [6.86, 4.687, 23.547], [5.922, 10.478, 21.734], [10.329, 3.058, 19.051], [9.815, 6.965, 22.766], [7.262, 7.678, 24.578], [5.986, 6.551, 23.626], [4.643, 2.041, 13.372], [9.929, 10.106, 22.512], [1.554, 3.487, 22.513], [2.03, 8.583, 24.467], [6.734, 1.91, 22.427], [2.682, 8.58, 14.824], [0.675, 6.858, 24.227], [1.772, 6.747, 22.528], [1.696, 1.641, 21.065], [3.862, 4.022, 13.001], [2.297, 5.867, 17.535], [1.941, 4.962, 24.536], [4.432, 2.054, 18.955], [4.472, 3.6, 17.351], [2.52, 5.191, 20.668], [8.222, 2.673, 19.615], [8.83, 8.641, 20.798], [8.769, 5.175, 22.768], [6.129, 1.75, 15.81], [1.099, 3.755, 20.545], [0.519, 6.379, 19.104], [10.125, 7.214, 20.692], [3.072, 5.108, 22.828], [0.561, 3.32, 24.207], [6.017, 9.107, 20.104], [8.431, 8.474, 23.173], [9.945, 1.354, 24.495], [2.508, 7.016, 19.461], [10.151, 5.128, 21.171], [4.38, 1.178, 20.842], [7.428, 10.268, 23.171], [4.202, 5.586, 17.156], [9.965, 5.145, 24.548], [10.436, 8.512, 17.354], [5.446, 8.323, 22.39], [7.433, 6.806, 22.09], [3.617, 7.881, 20.896], [3.991, 6.698, 23.888], [4.357, 10.455, 23.075], [7.157, 6.382, 19.213], [1.088, 8.546, 20.352], [0.301, 6.587, 17.084], [2.468, 2.999, 19.079], [6.768, 8.811, 16.102], [0.737, 10.204, 24.101], [4.898, 5.191, 10.131], [7.201, 10.051, 18.574], [2.496, 8.643, 17.93], [0.592, 3.376, 14.249], [1.226, 2.165, 17.616], [4.465, 9.085, 15.944], [5.008, 4.334, 14.893], [7.702, 9.115, 14.338], [1.68, 10.222, 14.275], [3.346, 0.628, 14.86], [0.352, 2.017, 12.971], [4.814, 5.804, 12.643], [9.521, 1.503, 20.934], [0.874, 0.251, 18.679], [8.926, 6.122, 17.186], [7.827, 6.94, 9.346], [7.217, 0.817, 20.165], [3.275, 1.408, 17.273], [8.963, 4.681, 11.943], [1.112, 0.006, 16.263], [9.35, 7.634, 14.279], [2.467, 3.42, 14.497], [0.826, 6.191, 15.21]]}, "structure_after_r2SCAN": {"cell_angstrom": [10.5, 10.5, 30.0], "elements": "O O Si Si Si O O O Si O O Si O O Si O Si O Si Si O O O O O Si O Si O O O O Si O Si Si O O Si O O O O Si O O O O O O Si O O Si O O O O O O Si O Si O Si Si O O O Si Si O O O O O O O Hf O O Hf O Hf O Hf Hf O Hf O Hf Hf O O Hf O O O Hf O O O O O O Hf O O Hf O O Hf O O Hf O Hf O Hf O Hf Hf Hf O Hf O Hf O O O Hf O O O O O O O O O Hf O O Hf Po Po O Ga Po Po O Po Po O O O O O O O O O Ga O O O O", "tags": "11100011100110011011101000011110000000100010011110101111001111101011100022111121112122111221121122212221122111211111211112212211121212112211111211111111111111111111111", "positions_angstrom": [[4.57, 8.961, 10.305], [9.65, 0.575, 10.952], [1.811, 6.247, 11.544], [5.177, 0.056, 7.087], [10.236, 8.836, 7.473], [8.065, 0.122, 8.786], [7.746, 3.433, 15.03], [2.029, 9.736, 10.363], [4.926, 0.282, 12.899], [1.141, 4.42, 7.867], [4.697, 5.555, 5.906], [10.468, 6.297, 13.941], [5.616, 9.862, 14.035], [2.021, 5.082, 5.502], [1.091, 3.98, 6.3], [8.565, 0.134, 14.95], [1.138, 8.894, 17.502], [6.965, 6.523, 7.05], [9.07, 9.995, 9.922], [6.46, 5.803, 12.758], [1.316, 6.185, 9.946], [5.476, 10.496, 8.65], [8.384, 8.886, 10.888], [4.266, 1.364, 6.688], [8.49, 2.088, 7.057], [3.159, 6.142, 6.032], [2.283, 10.496, 5.717], [5.054, 0.018, 10.162], [3.157, 4.493, 9.38], [1.368, 1.836, 10.616], [6.844, 7.157, 11.926], [9.384, 10.019, 6.677], [2.674, 8.983, 6.23], [4.204, 9.258, 6.808], [2.622, 1.268, 6.7], [8.585, 3.684, 6.714], [8.774, 4.814, 7.894], [2.877, 6.382, 7.62], [2.292, 0.793, 9.851], [6.706, 0.15, 6.481], [2.934, 7.616, 5.348], [1.292, 8.655, 7.062], [7.889, 3.12, 17.949], [8.154, 0.487, 7.208], [1.854, 2.555, 6.122], [0.881, 6.882, 12.704], [2.402, 4.836, 12.037], [6.895, 5.876, 14.322], [9.271, 6.298, 11.418], [9.471, 7.399, 7.28], [6.622, 4.524, 15.2], [7.084, 4.106, 6.123], [5.442, -0.366, 18.142], [10.463, 1.91, 11.437], [5.871, 0.315, 11.534], [2.969, 7.398, 11.456], [10.009, 3.853, 5.867], [5.543, 4.683, 8.27], [4.55, 6.806, 16.105], [4.761, 3.383, 11.168], [8.141, 7.288, 10.904], [7.186, 4.553, 12.044], [3.213, 8.935, 11.155], [2.164, 1.002, 8.26], [7.693, 4.74, 17.933], [2.068, 5.464, 8.683], [9.658, 3.21, 10.981], [3.824, 1.065, 10.25], [3.515, 9.893, 12.48], [8.352, 6.4, 7.913], [6.032, 5.204, 6.797], [10.206, 9.215, 9.054], [9.483, 2.43, 22.995], [1.977, 9.29, 22.376], [8.28, 0.587, 17.847], [5.908, 2.365, 19.754], [10.047, 4.703, 13.522], [4.556, 5.733, 18.923], [3.419, 7.69, 22.825], [6.478, 4.981, 16.79], [7.926, 3.193, 21.09], [4.289, 1.933, 15.637], [10.061, 7.774, 24.64], [6.046, 2.825, 21.789], [2.007, 0.695, 24.301], [3.188, 0.654, 22.638], [5.806, 6.343, 20.537], [5.12, 4.754, 21.765], [8.121, 1.759, 16.117], [4.236, 2.472, 22.791], [8.794, 0.511, 22.791], [0.608, -0.827, 20.783], [10.318, 2.466, 15.872], [6.918, 3.846, 23.536], [5.985, 9.659, 21.719], [10.313, 2.306, 18.999], [9.874, 6.124, 22.754], [7.32, 6.837, 24.566], [6.045, 5.71, 23.615], [4.63, 1.812, 13.386], [9.988, 9.265, 22.5], [1.612, 2.646, 22.502], [2.088, 7.742, 24.455], [6.784, 1.082, 22.45], [2.747, 8.29, 14.748], [0.734, 6.016, 24.215], [1.831, 5.906, 22.516], [1.738, 0.786, 21.026], [3.873, 3.831, 13.004], [2.384, 5.344, 17.525], [2.0, 4.121, 24.524], [4.428, 1.294, 18.942], [4.324, 3.056, 17.347], [2.585, 4.298, 20.678], [8.257, 1.839, 19.603], [8.937, 7.818, 20.779], [8.827, 4.334, 22.756], [6.138, 1.44, 15.942], [1.088, 2.864, 20.56], [0.585, 5.442, 19.128], [10.192, 6.37, 20.686], [3.131, 4.267, 22.816], [0.619, 2.478, 24.196], [6.107, 8.296, 20.082], [8.49, 7.633, 23.161], [10.003, 0.513, 24.483], [2.577, 6.016, 19.599], [10.212, 4.275, 21.181], [4.436, 0.395, 20.818], [7.487, 9.427, 23.159], [4.278, 5.039, 17.084], [10.024, 4.304, 24.536], [10.559, 7.724, 17.507], [5.504, 7.482, 22.378], [7.491, 5.977, 22.071], [3.682, 7.056, 20.893], [4.049, 5.857, 23.876], [4.415, 9.614, 23.063], [7.263, 5.522, 19.266], [1.18, 7.672, 20.297], [0.363, 5.826, 17.13], [2.452, 2.22, 19.065], [6.847, 8.608, 16.233], [0.795, 9.363, 24.089], [4.889, 5.041, 10.136], [7.25, 9.287, 18.505], [2.667, 8.312, 17.647], [0.614, 3.173, 14.329], [1.172, 1.501, 17.562], [4.214, 8.732, 16.207], [5.05, 4.015, 14.942], [7.619, 8.94, 14.451], [1.589, 9.802, 14.196], [2.92, 0.566, 14.765], [0.306, 1.864, 13.023], [4.87, 5.588, 12.703], [9.595, 0.702, 20.902], [0.809, -0.48, 18.665], [8.988, 5.348, 17.214], [7.822, 6.843, 9.378], [7.269, 0.04, 20.177], [3.364, 0.743, 17.178], [9.014, 4.556, 11.937], [0.889, -0.651, 16.184], [9.431, 7.47, 14.322], [2.492, 3.315, 14.476], [0.892, 5.895, 15.204]]}, "run_times": ["melt and quench of 2 cells with the learned potential PET-MAD, 64 runs (167 atoms): 2,151 to 11,276 s each on 4 vCPUs (AMD EPYC, Intel Xeon).", "r²SCAN relaxation, 127 runs (167 atoms): 520 to 3,984 s each on 16 vCPUs (AMD EPYC, Intel Xeon).", "HSE06 single point, 4 runs (167 atoms): 663 to 1,108 s each on 16 vCPUs (AMD EPYC, Intel Xeon)."]}